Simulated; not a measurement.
{"fragment": "Ir(cyclo[CCH2CH2CHCHCH2CH2CH])(EtCp)", "formula": "IrC15H20", "abbreviations": {"EtCp": "ethylcyclopentadienyl, C7H9"}, "face": "IrSi(011)", "about": "Part of a network of reactions for the thermal atomic layer deposition of IrSi on itself. The slab was cut from the crystal at rev-vdW-DF2's lattice (a = 5.556, b = 3.295, c = 6.265 Å), and is 7.4 Å thick, with its lowest 50% of atoms held and Si outermost. In rev-vdW-DF2 it had the lowest surface energy, by only 1 to 3%, of 38 endings of 9 low-index faces that aren't polar, each in its smallest cell, at chemical potentials midway between those of the film's equilibria with its two neighbouring solids. In rev-vdW-DF2's tests of this slab with Cl, CO and an adatom, a finer k-mesh than the energies' moved an energy of adsorption by up to 0.03 eV (1.6%), and more held layers by 0.07 eV (4.1%), where the percentages are of those energies' mean size.", "method": "Plane-wave PAW DFT. rev-vdW-DF2 made the structures and vibrations, from starts that learned potentials proposed, and r²SCAN+rVV10, optB88-vdW and RPBE are single points on those structures. optB88-vdW is close kin to rev-vdW-DF2, so their agreement shows little, and RPBE has no dispersion, so it binds large fragments too weakly. A star marks what is adsorbed. Each fragment is alone in its cell on a clean face, where a film that grows is crowded and rough. Energies are electronic, with no zero-point energy unless they say so. The slab is Ir48Si48, with its lowest 48 atoms held, in a cell of 1.57 nm² by 27.5 Å, with a dipole correction. Its k-mesh is 2×2 shifted for structures and 2×2 shifted for energies, which are extrapolated from a Gaussian smearing of 0.2 eV. Each energy had a search for lower electronic states. rev-vdW-DF2's also tested for a magnet, and the other methods have spin only where it found one. Free molecules and solids were relaxed in rev-vdW-DF2 too, in cells and meshes of their own, and each method has one cutoff for them and the slab. Atoms count as bonded within 1.22 times the sum of their covalent radii plus 0.1 Å, and hollows of different stacking aren't told apart. Wavenumbers are with the slab held still, so by the reduced mass the stretch of a bond to one of its atoms is too low, by up to about half where that atom is much the lighter.", "search": "The learned potential PET-MAD relaxed 112 starts, which were made by docking it at random sites. It then tried 96 changes to the lowest. Another learned potential relaxed 144 more starts. DFT relaxed 5 of the proposed structures. Its state came from none of those searches' starts, but from a second search or a saddle's descent.", "known_errors": ["Against 9 binding energies of H, O and small molecules on Ru, Rh and Ir, derived from measurements, the mean absolute error was 0.33 eV (29% of the mean size) in rev-vdW-DF2, 0.49 (43%) in r²SCAN+rVV10, 0.33 (29%) in optB88-vdW and 0.29 (25%) in RPBE. In rev-vdW-DF2, all of them were too strong. RPBE's error is mostly that of NH₃ and two alkanes, which it binds too weakly or not at all. In rev-vdW-DF2, 7 differences between them of over 0.2 eV (0.61 on average) were 25% off, and 100% had the right sign. So rev-vdW-DF2 missed our pass mark (0.2 eV and 25%, with differences under 50% off and 85% right in sign). Trends between faces are barely tested. No measured case had a halogen, a precursor or a large ligand, or was on Mo or a compound.", "In all 26 whole reactions that were checked against tabulated enthalpies (of metal halides, carbonyls and RuO₄), all four methods put the way from the gaseous precursor to the film too far uphill, by a mean 1.6 to 1.9 eV a molecule (47% to 57% of the mean size). Their spread doesn't show this error, and how it's shared among the steps is unknown.", "A random 75 early fragments were searched again, about three times as hard and from another seed. In rev-vdW-DF2 that found a state over 0.1 eV lower (3% of a mean formation energy) in 6 of them, by at most 0.8 eV. The larger ones among them had had about 50 to 65 starts on PET-MAD, where later ones have 112."], "first_starts_that_became_something_else_on_PET-MAD": {"Ir(cyclo[CCH2CH2CHCHCH2CH2CH])(cyclo[C(CH2CH3)CCHCHCH])* + H*": 2, "Ir([CH3][CH2][C]1[CH][CH][CH][CH]1[C]1[CH][CH2][CH2][CH][CH][CH2][CH2]1)*": 1, "IrH([CH]1[CH2][CH2][CH]2[CH][CH2][CH2][C]12)(cyclo[C(CH2CH3)CHCCHCH])*": 1, "Ir([CH3][CH2][C]1[CH][CH][CH]([CH]2[CH][CH2][CH2][C][CH][CH2][CH2]2)[CH]1)*": 1}, "formation_energy_eV": {"reaction": "Ir(solid) + 15 CH4(g) → Ir(cyclo[CCH2CH2CHCHCH2CH2CH])(EtCp)* + 20 H2(g)", "rev-vdW-DF2": 13.62, "r²SCAN+rVV10": 14.95, "optB88-vdW": 13.67, "RPBE": 18.36, "range": "4.74 eV, 31% of their mean size (1.33 eV without RPBE)", "signs": "agree"}, "in_rev-vdW-DF2": {"bonded": "Ir to 2 Ir and 2 Si; C to 1 Ir; C to 1 Si", "bonds_to_the_slab_Å": {"Ir1–Si(s)": [2.35, 2.5], "Ir1–Ir(s)": [2.87, 2.96], "C27–Ir(s)": [2.18], "C29–Si(s)": [1.9]}, "own_bonds_Å": {"C2–C6": 1.53, "Ir1–C9": 2.35, "C6–C9": 1.5, "Ir1–C10": 2.42, "C9–C10": 1.42, "Ir1–C12": 2.34, "C10–C12": 1.43, "Ir1–C14": 2.23, "C12–C14": 1.43, "Ir1–C16": 2.2, "C9–C16": 1.46, "C14–C16": 1.43, "Ir1–C18": 2.13, "C18–C19": 1.35, "C19–C21": 1.52, "C21–C24": 1.56, "C24–C27": 1.52, "C27–C29": 1.53, "C29–C31": 1.54, "C18–C34": 1.52, "C31–C34": 1.54}, "bader_charge_e": -1.02, "bader_charges_e": {"Ir1": -0.17, "C2": 0.03, "C6": 0.07, "C9": -0.06, "C10": -0.08, "C12": -0.09, "C14": -0.08, "C16": -0.11, "C18": -0.2, "C19": -0.05, "C21": 0.04, "C24": 0.05, "C27": -0.12, "C29": -0.62, "C31": 0.05, "C34": 0.02}, "work_function_eV": {"clean": 4.95, "with_it": 3.91}, "d_band_centre_of_the_bonded_atoms_when_clean_eV": -2.12, "largest_move_of_a_slab_atom_Å": 0.25, "poses_and_their_eV_above_it_on_the_structures_mesh": [["Ir to 2 Ir and 2 Si; C to 1 Ir; C to 1 Si", 0.0], ["Ir to 2 Ir and 2 Si; C to 1 Si", 0.32], ["Ir to 2 Ir and 2 Si; C to 1 Si", 0.35], ["Ir to 1 Ir and 1 Si; C to 1 Si (×2)", 0.35], ["Ir to 2 Ir and 2 Si; C to 1 Si", 0.39]], "structure_Å": "Ir1 0.00 0.00 1.69; C2 -0.17 2.86 4.83; H3 0.84 3.23 5.05; H4 -0.46 3.24 3.84; H5 -0.86 3.31 5.57; C6 -0.23 1.34 4.89; H7 -1.27 0.98 4.81; H8 0.11 0.99 5.89; C9 0.60 0.64 3.87; C10 1.61 1.22 3.04; H11 1.84 2.28 2.96; C12 2.25 0.17 2.31; H13 3.06 0.31 1.60; C14 1.67 -1.08 2.69; H15 1.97 -2.06 2.33; C16 0.64 -0.80 3.64; H17 0.02 -1.52 4.16; C18 -2.00 -0.01 2.43; C19 -2.50 -1.17 2.93; H20 -1.87 -2.06 2.84; C21 -3.89 -1.46 3.47; H22 -3.85 -2.38 4.07; H23 -4.24 -0.66 4.14; C24 -4.94 -1.67 2.33; H25 -5.95 -1.72 2.76; H26 -4.75 -2.64 1.84; C27 -4.81 -0.53 1.33; H28 -3.75 -0.48 1.06; C29 -5.19 0.85 1.86; H30 -6.19 0.82 2.35; C31 -4.17 1.54 2.78; H32 -4.35 2.63 2.75; H33 -4.34 1.25 3.83; C34 -2.69 1.35 2.39; H35 -2.08 2.05 2.99; H36 -2.59 1.74 1.36; Ir(s) 1.10 -0.29 -0.94; Ir(s) -1.53 0.65 -0.76; Si(s) 0.43 1.85 0.07; Si(s) -0.81 -1.54 0.11; Ir(s) -5.68 -0.94 -0.63; Si(s) -5.51 1.55 0.12"}, "run_times": ["a search for a fragment's poses with the learned potential PET-MAD (132 atoms): 1,171 s on 16 vCPUs (AMD EPYC).", "relaxations with a learned potential, and not DFT (132 atoms): 38 s on one shared H100.", "rev-vdW-DF2 relaxation of a slab, 6 runs (96 to 132 atoms): 55 to 4,099 s each on 16 vCPUs (AMD EPYC, Intel Xeon).", "rev-vdW-DF2 single point on a slab, with a search for lower electronic states, 3 runs (96 to 132 atoms): 26 to 268 s each on 16 vCPUs (AMD EPYC).", "r²SCAN+rVV10 single point on a slab, with a search for lower electronic states, 2 runs (96 to 132 atoms): 161 to 259 s each on 16 vCPUs (AMD EPYC).", "optB88-vdW single point on a slab, with a search for lower electronic states, 2 runs (96 to 132 atoms): 31 to 53 s each on 16 vCPUs (AMD EPYC).", "RPBE single point on a slab, with a search for lower electronic states, 2 runs (96 to 132 atoms): 26 to 40 s each on 16 vCPUs (AMD EPYC).", "rev-vdW-DF2 force constants of an adsorbate by finite differences in the DFT code, 6 runs (132 atoms): 894 to 3,032 s each on 16 vCPUs (AMD EPYC, Intel Xeon)."]}